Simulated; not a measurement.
{"formula": "NbVCo", "space_group": "Imma", "property": "relaxed structure and formation energy", "method": {"name": "r²SCAN", "program": "dft", "known_error": "On magnetic metals in our tests, it missed measured formation enthalpies by 0.08 eV per atom and volumes by 2% on average. Its competing phases and elements may have used any of our builds. Put on one zero, their energies agreed within 0.13 meV per atom in nine of ten, but about one magnetic run in fifty ended in another state."}, "notes": ["A learned potential took the relaxation's first steps, and DFT finished it. No distortion of lower symmetry was looked for, except any that an order of spins or orbitals brings, so the crystal may be unstable against one.", "The hull is built from a list of measured and predicted phases of these elements, in the same method. Most of those were relaxed by a learned potential and then loosely by DFT, which in a few left the potential's cell as it was.", "In our tests the cohesive energies of 22 transition metals missed by 0.4 eV per atom on average, and a compound carries its elements' errors in proportion.", "The states at the Fermi level are averaged over about 0.1 eV.", "The formation energy is relative to bcc Nb, bcc V and ferromagnetic fcc Co (lower in r²SCAN than its usual form).", "r²SCAN puts the magnetic metals Cr, Fe and Co too low in energy beside many of their compounds, so one that has been made can seem unstable, most of all where that element is among its competing phases. In our tests, the formation energies of CoSb, Co₂P, Zr₂Co, HfCo₂, FeGe, FeSi and Cr₃Si lay about 0.1 to 0.2 eV per atom above measured ones, but those of Pt's alloys with Cr or Fe (CrPt₃, FePt, FePt₃ and Fe₃Pt) lay about as far below.", "r²SCAN can give a metal moments that are too large, or that the real one lacks, and can choose the wrong order."], "structure": {"cell": {"a": 4.818, "b": 5.018, "c": 6.834}, "sites": [["Nb", "4e", 0, 0.25, 0.6229], ["V", "4c", 0.25, 0.25, 0.25], ["Co", "4a", 0, 0, 0]], "relaxed_in": "r²SCAN", "before_relaxation": {"source": "a calculated one from the Alexandria database", "space_group": "Imma", "cell": {"a": 4.852, "b": 5.016, "c": 6.883}, "sites": [["Nb", "4e", 0, 0.25, 0.623], ["V", "4c", 0.25, 0.25, 0.25], ["Co", "4a", 0, 0, 0]]}}, "values": {"formation_energy_eV_per_atom": -0.111, "energy_above_hull_meV_per_atom": 20, "cohesive_energy_eV_per_atom": 5.39, "band_gap_eV": 0.0, "states_at_fermi_level_per_eV_per_atom": 0.96, "unenhanced_sommerfeld_coefficient_mJ_per_K2_per_mol_of_atoms": 2.26, "density_g_per_cm3": 8.15, "volume_Å3_per_atom": 13.77, "magnetic_order": "antiferromagnetic", "kind_of_order_is_decided_in_this_method": true, "net_moment_μB_per_formula_unit": 0.0, "dimensions_of_bonding": 3, "is_polar": false, "nearest_neighbours_Å": {"V–V": 2.41, "V–Co": 2.44, "Nb–V": 2.82}, "neighbours": {"Nb": "6 V (2 at 2.82 and 4 at 2.92 Å), 6 Co (4 at 2.84 and 2 at 2.87 Å) and 4 Nb (2 at 2.97 and 2 at 3.02 Å)", "V": "2 V at 2.41 Å, 4 Co at 2.44 Å and 6 Nb (2 at 2.82 and 4 at 2.92 Å) [icosahedron]", "Co": "4 V at 2.44 Å, 2 Co at 2.51 Å and 6 Nb (4 at 2.84 and 2 at 2.87 Å) [icosahedron]"}, "lowest_mixture_of_other_formulas": [{"formula": "V3Co", "space_group": "Pm-3n", "share_of_atoms": 0.444, "formation_energy_eV_per_atom": -0.16, "structure_is_from": "the Materials Project"}, {"formula": "Nb2Co", "space_group": "I4/mcm", "share_of_atoms": 0.333, "formation_energy_eV_per_atom": -0.094, "structure_is_by_analogy": true}, {"formula": "NbCo", "space_group": "Pm-3m", "share_of_atoms": 0.222, "formation_energy_eV_per_atom": -0.127, "structure_is_from": "the Materials Project"}], "energy_above_that_mixture_meV_per_atom": 20}, "notes_on_the_results": {"notes": ["Another structure of this formula, one from the Materials Project in space group Amm2, lies 2 meV per atom above the crystal, which counts as a tie, and has nearly the same volume."]}, "run_times": {"relaxation_and_ground_state": ["The learned potential PET-OMat, first guess at the structure, which DFT may not use (6 atoms): 8 s on 4 vCPUs (Intel Xeon).", "r²SCAN single point, 10 runs: from 10 s (6 atoms, 5×5×5 k-mesh, spin-polarised) to 39 s (6 atoms, 10×10×10 k-mesh, spin-polarised) on 4 vCPUs (AMD EPYC), summing to 3.0 min.", "r²SCAN single point, 9 runs (spin-polarised): from 16 s (12 atoms, 256 k-points, light settings) to 38 s (24 atoms, 5×5×5 k-mesh, light settings) on 16 vCPUs (AMD EPYC), summing to 3.4 min.", "r²SCAN relaxation, 2 runs (6 atoms, 8×8×8 k-mesh, spin-polarised): 14 s (6 steps) and 24 s (4 steps) on 16 vCPUs (AMD EPYC).", "r²SCAN single point (12 atoms, 200 k-points, spin-polarised, light settings): 78 s on 4 vCPUs (AMD EPYC).", "r²SCAN single point with band energies (6 atoms, 10×10×10 k-mesh, bands at 744 k-points, spin-polarised): 25 s on 16 vCPUs (AMD EPYC).", "Together these used 88 vCPU-minutes."]}}